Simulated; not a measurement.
{"formula": "Rb2CoPt2Se4", "space_group": "C2/m", "property": "altermagnetism and spin splitting", "method": {"name": "r²SCAN+rVV10", "program": "dft", "known_error": "Its classing of a given order agreed with a second analysis for all 137 antiferromagnets in our tests, so it is as sure as the calculated order and structure."}, "notes": ["These values belong to the calculated collinear order, which may well not be the real one, and another order would have others.", "The values leave out spin–orbit coupling.", "The remaining notes are on the crystal's structure and ground state.", "r²SCAN's large moments can open a gap in a chalcogenide or pnictide of Fe, Co or Ni that is really a metal, as FeSe is, though a real gap may also be over twice as wide.", "r²SCAN+rVV10 can choose the wrong magnetic order, or give one to a crystal that really has none."], "structure": {"cell": {"a": 6.663, "b": 13.599, "c": 5.996, "beta": 119.73}, "sites": [["Rb", "4g", 0, 0.3506, 0], ["Co", "2a", 0, 0, 0], ["Pt", "2c", 0, 0, 0.5], ["Pt", "2d", 0, 0.5, 0.5], ["Se", "8j", 0.1752, 0.1173, 0.3318]], "relaxed_in": "r²SCAN+rVV10", "starting_structure": "a calculated one, made by putting other elements into a structure from the Materials Project or the Crystallography Open Database and relaxing it with the learned potential PET-OMat"}, "values": {"is_altermagnet": false, "largest_spin_moment_within_a_sphere_μB": 1.11}, "ground_state": {"method": "r²SCAN+rVV10", "program": "dft", "energy_above_hull_meV_per_atom": 48, "magnetic_order": "antiferromagnetic"}, "notes_on_the_results": {"notes": ["In the calculated order, spins are parallel out to 6.00 Å, and opposed in all of the Co–Co pairs at 6.38 Å and in all at 6.66 Å. The real crystal's pattern can be another.", "It isn't an altermagnet, since a translation takes one spin's atoms to the other's, which makes the two spins' bands the same at every k-point. None of the orders that were searched is one.", "The remaining notes are on the crystal's structure and ground state.", "The crystal's relaxation began in space group Fmmm with 9 atoms in the primitive cell, and didn't keep that symmetry."]}}